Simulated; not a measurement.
{"formula": "MgV2O5", "space_group": "Cmcm", "property": "vacancy", "of": {"defect": "O vacancy", "site": ["O", "8f", 0, 0.0408, 0.6273], "charge": 0}, "method": {"name": "r²SCAN+U (U = 1 eV on V) supercell, relaxed in a fixed cell", "program": "dft"}, "notes": ["It is in an antiferromagnetic supercell of 96 atoms that repeats every 10.4 Å.", "With a U, the energy of elemental O has a shift that is fitted to measured formation enthalpies.", "In the compound the chemical potential of O is at most its element's, and wherever it is lower, the vacancy costs less by as much.", "Only the neutral defect was calculated, though in a crystal with a gap a charged one may cost less.", "An element's sites are numbered in the order in which the structure lists them.", "The remaining notes are on the crystal's structure and ground state.", "r²SCAN+U can choose the wrong magnetic order, or give one to a crystal that really has none.", "A U can give moments to a compound with one d electron that really has none, as it does the metal SrVO₃, and VO₂, whose ions really pair."], "structure": {"cell": {"a": 3.673, "b": 9.99, "c": 11.019}, "sites": [["Mg", "4c", 0, 0.1114, 0.25], ["V", "8f", 0, 0.1998, 0.5971], ["O", "4c", 0, 0.6982, 0.25], ["O", "8f", 0, 0.0408, 0.6273], ["O", "8f", 0, 0.2363, 0.078]], "relaxed_in": "r²SCAN+U (U = 1 eV on V)", "starting_structure": "a calculated one from the Materials Project"}, "values": {"formation_energy_with_its_atom_put_in_its_element_eV": 3.88, "element_as": "O₂'s fitted energy", "change_of_net_moment_muB": 0.0}, "ground_state": {"method": "r²SCAN+U", "program": "dft", "energy_above_hull_meV_per_atom": 20, "magnetic_order": "antiferromagnetic"}, "notes_on_the_results": {"notes": ["Of the sites that DFT relaxed, the cheapest is O2.", "Relaxing moves the nearest atom, V, by 0.01 Å inwards. The distances that shorten by 0.4 Å or more, to under 3.6 Å, are 1 O–V from 3.43 to 1.94 Å, 2 O–O from 4.34 to 3.19 Å and 1 O–O from 4.27 to 3.51 Å. One further O atom moves by 1.4 Å.", "The crystal's gap in r²SCAN+U is 2.25 eV, and the vacancy leaves no level deep in it, and no free electrons or holes. Its filled levels lie up to about 0.3 eV above the valence band, so any electrons that it frees lie there or lower.", "Taken as a simple anion's, the vacancy frees two electrons. A U can hold them on single atoms, so relaxations were started with them on chosen atoms, and with none chosen. In the lowest, they go mainly to 1 V at 1.6 Å and 1 V at 3.4 Å from the empty site. The moment within those atoms' spheres is 1.5 μB, against 0.7 in the crystal. Every start ended in that state. Other placements may be lower.", "A learned potential (PET-OMat) gave DFT its first guess, and found no other low minimum by pushing the atoms around this vacancy. Further sites were relaxed only with that potential, which puts O3 and O1 higher, though it can misrank them."]}, "run_times": {"this_property": ["The learned potential PET-OMat, relaxations of a supercell with a vacancy (95 atoms, 3 defect positions): 3.5 min on 16 vCPUs (AMD EPYC).", "r²SCAN+U relaxation in a fixed cell, 4 runs (6 k-points, spin-polarised): from 76 s (96 atoms, 5 steps) to 5.2 min (95 atoms, 6 steps) on 16 vCPUs, summing to 12 min.", "r²SCAN+U single point, 2 runs (32 atoms, spin-polarised): 23 s (18 k-points) and 67 s (48 k-points) on 4 vCPUs.", "r²SCAN+U single point (95 atoms, 16 k-points, spin-polarised): 1.7 min on 16 vCPUs (Intel Xeon).", "Together these used 4.6 vCPU-hours.", "Its runs, timed or not, include those on the perfect crystal, but not any shared ones behind its element's energy."]}}